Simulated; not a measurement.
{"formula": "CoSb3", "space_group": "Im-3", "property": "the elastic constants, and the bulk, shear and Young's moduli, in a hybrid", "method": {"name": "small strains in a hybrid, starting from the crystal as relaxed in PBE0", "program": "dft", "run_in": "PBE0", "as_run": ["The DFT code strained the relaxed crystal in PBE0. Its stresses are corrected for a coarse k-mesh by runs of r²SCAN."], "in_general": "The crystal is strained slightly along each independent direction, in the hybrid that relaxed it and its own magnetic order. Each cell's atoms are relaxed on a coarse k-mesh, and r²SCAN's change of stress on a fine one corrects for that, except in a magnetic or correlated insulator, or where a strain nearly closes r²SCAN's gap. The moduli are Hill's means at 0 K. The DFT code relaxes the crystal and each strained cell's atoms, and gives the stresses. Our own scripts combine them and fit the constants."}, "notes": ["The DFT code strained the relaxed crystal in PBE0. Its stresses are corrected for a coarse k-mesh by runs of r²SCAN."], "values": {"bulk_modulus_in_GPa": 95, "shear_modulus_in_GPa": 71, "Young's_modulus_in_GPa": 170}, "structure": {"cell": {"a": 9.003}, "sites": [["Co", "8c", 0.25, 0.25, 0.25], ["Sb", "24g", 0, 0.1578, 0.3354]], "relaxed_in": "PBE0", "starting_structure": "a measured one from the Crystallography Open Database"}, "notes_on_the_results": {"notes": ["Elastic constants in GPa (atoms relaxed under strains of about 1%): C₁₁ = 211, C₁₂ = 36.6, C₄₄ = 61.5.", "A polycrystal, by Hill's mean: bulk modulus 94.7 GPa, shear modulus 70.7 GPa, Young's modulus 170 GPa, Poisson's ratio 0.20.", "Held at the hybrid's lattice and not its own, and with its atoms relaxed, r²SCAN gives a bulk modulus of 100 GPa and a shear modulus of 68.2 GPa."]}, "run_times": {"this_calculation": ["r²SCAN relaxation in a fixed cell for the elastic constants, 3 runs (16 atoms, 8×8×8 k-mesh, 5 steps): 52 s to 5.0 min each on 16 vCPUs, summing to 9.3 min.", "PBE0 relaxation in a fixed cell for the elastic constants, 2 runs (16 atoms, 2×2×2 k-mesh): 3.4 min (4 steps) and 5.4 min (5 steps) on 16 vCPUs.", "r²SCAN single point for the elastic constants, 2 runs (16 atoms, 2×2×2 k-mesh): 7 to 12 s each on 4 vCPUs.", "r²SCAN single point for the elastic constants, 2 runs (16 atoms, 8×8×8 k-mesh): 30 to 37 s each on 16 vCPUs (AMD EPYC).", "Together these used 5.1 vCPU-hours."]}}